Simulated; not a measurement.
{"formula": "Na2VO(P2O7)", "space_group": "P4bm", "property": "infrared spectrum", "method": {"name": "r²SCAN+U (U = 1 eV on V), from the harmonic vibrations at Γ and the Born charges, with those charges from Berry phases, and with the electronic permittivity in HSE06", "program": "dft", "known_error": "In our tests of r²SCAN on 200 measured infrared and Raman lines of 41 crystals, half of the frequencies were within 1.6% and nine in ten within 7%, soft ones worst, but no intensity was compared with a measurement; none of those tests was on a magnet."}, "notes": ["In our tests HSE06's electronic permittivity was 5% below the measured one in MnO, and 7 to 25% below PBEsol+U's in four oxides.", "By symmetry, the optical modes are 6B1 + 10B2, seen in Raman spectra alone; 11A1 + 20E, seen in both Raman and infrared spectra; and 8A2, seen in neither.", "Only a few kinds of bond are examined in naming a mode's motion, so it may also stretch others.", "The lines are at their harmonic, transverse frequencies, and a negative one is imaginary. Stability away from Γ wasn't calculated. Intensities are areas, averaged over directions and for a mole of the formula as it's written. A relative one has the largest as 100, and is null where symmetry forbids the line. Brackets give the direction of the field that is absorbed. Only the main shares of the kinetic energy are given.", "The remaining notes are on the crystal's structure and ground state.", "A real form can lie above another if it is made at high pressure or temperature. DFT can also misrank two forms, as r²SCAN puts rutile above anatase, and hcp Co above bcc.", "r²SCAN+U can choose the wrong magnetic order, or give one to a crystal that really has none.", "A U can give moments to a compound with one d electron that really has none, as it does the metal SrVO₃, and VO₂, whose ions really pair."], "caution": "Some of these results are doubtful; see the notes after them.", "structure": {"cell": {"a": 8.251, "c": 4.88}, "sites": [["Na", "4c", 0.1744, 0.6744, 0], ["V", "2a", 0, 0, 0.4469], ["P", "4c", 0.3707, 0.8707, 0.4607], ["O", "2a", 0, 0, 0.7727], ["O", "2b", 0.5, 0, 0.3385], ["O", "4c", 0.3719, 0.8719, 0.7658], ["O", "8d", 0.0772, 0.2127, 0.3236]], "relaxed_in": "r²SCAN+U (U = 1 eV on V)", "starting_structure": "a calculated one from the Materials Project"}, "values": {"infrared_active_lines": 31, "strongest_line_cm-1": null, "as_calculated_for_the_unstable_structure": {"strongest_line_cm-1": 1057, "its_intensity_km_per_mol": 2709, "total_intensity_km_per_mol": 8415, "highest_polar_longitudinal_frequency_cm-1": 1271, "lines": [{"frequency_cm-1": -38, "symmetry": "A2", "relative_intensity": null, "raman_active": false, "kinetic_energy": "Na 57%, O 39%"}, {"frequency_cm-1": -25, "symmetry": "B1", "relative_intensity": null, "raman_active": true, "kinetic_energy": "Na 96%"}, {"frequency_cm-1": 19, "symmetry": "E (⊥ c)", "relative_intensity": 4, "raman_active": true, "kinetic_energy": "Na 54%, O 39%"}, {"frequency_cm-1": 43, "symmetry": "E (⊥ c)", "relative_intensity": 2, "raman_active": true, "kinetic_energy": "O 64%, Na 25%"}, {"frequency_cm-1": 91, "symmetry": "A2", "relative_intensity": null, "raman_active": false, "kinetic_energy": "O 70%, V 28%"}, {"frequency_cm-1": 91, "symmetry": "E (⊥ c)", "relative_intensity": 4, "raman_active": true, "kinetic_energy": "Na 47%, O 41%"}, {"frequency_cm-1": 95, "symmetry": "A1 (∥ c)", "relative_intensity": 0, "raman_active": true, "kinetic_energy": "Na 98%"}, {"frequency_cm-1": 95, "symmetry": "E (⊥ c)", "relative_intensity": 0, "raman_active": true, "kinetic_energy": "Na 70%, O 23%"}, {"frequency_cm-1": 100, "symmetry": "B2", "relative_intensity": null, "raman_active": true, "kinetic_energy": "O 61%, P 35%"}, {"frequency_cm-1": 117, "symmetry": "A2", "relative_intensity": null, "raman_active": false, "kinetic_energy": "O 46%, Na 36%"}, {"frequency_cm-1": 121, "symmetry": "B2", "relative_intensity": null, "raman_active": true, "kinetic_energy": "Na 88%"}, {"frequency_cm-1": 129, "symmetry": "B1", "relative_intensity": null, "raman_active": true, "kinetic_energy": "O 81%, P 15%"}, {"frequency_cm-1": 137, "symmetry": "E (⊥ c)", "relative_intensity": 0, "raman_active": true, "kinetic_energy": "Na 48%, O 41%"}, {"frequency_cm-1": 143, "symmetry": "A1 (∥ c)", "relative_intensity": 5, "raman_active": true, "kinetic_energy": "Na 67%, O 20%"}, {"frequency_cm-1": 148, "symmetry": "E (⊥ c)", "relative_intensity": 0, "raman_active": true, "kinetic_energy": "O 70%"}, {"frequency_cm-1": 152, "symmetry": "B2", "relative_intensity": null, "raman_active": true, "kinetic_energy": "Na 94%"}, {"frequency_cm-1": 167, "symmetry": "E (⊥ c)", "relative_intensity": 0, "raman_active": true, "kinetic_energy": "O 67%, Na 23%"}, {"frequency_cm-1": 177, "symmetry": "A1 (∥ c)", "relative_intensity": 2, "raman_active": true, "kinetic_energy": "O 65%, Na 18%"}, {"frequency_cm-1": 203, "symmetry": "E (⊥ c)", "relative_intensity": 0, "raman_active": true, "kinetic_energy": "O 88%"}, {"frequency_cm-1": 205, "symmetry": "B2", "relative_intensity": null, "raman_active": true, "kinetic_energy": "O 77%"}, {"frequency_cm-1": 218, "symmetry": "A2", "relative_intensity": null, "raman_active": false, "kinetic_energy": "O 59%, V 29%"}, {"frequency_cm-1": 239, "symmetry": "A1 (∥ c)", "relative_intensity": 0, "raman_active": true, "kinetic_energy": "O 51%, V 32%, P 16%"}, {"frequency_cm-1": 245, "symmetry": "E (⊥ c)", "relative_intensity": 0, "raman_active": true, "kinetic_energy": "O 77%, P 15%"}, {"frequency_cm-1": 271, "symmetry": "A1 (∥ c)", "relative_intensity": 0, "raman_active": true, "kinetic_energy": "O 89%"}, {"frequency_cm-1": 297, "symmetry": "B1", "relative_intensity": null, "raman_active": true, "kinetic_energy": "O 96%"}, {"frequency_cm-1": 302, "symmetry": "E (⊥ c)", "relative_intensity": 0, "raman_active": true, "kinetic_energy": "O 82%"}, {"frequency_cm-1": 347, "symmetry": "E (⊥ c)", "relative_intensity": 0, "raman_active": true, "kinetic_energy": "V 50%, O 49%"}, {"frequency_cm-1": 385, "symmetry": "B2", "relative_intensity": null, "raman_active": true, "kinetic_energy": "O 89%"}, {"frequency_cm-1": 387, "symmetry": "E (⊥ c)", "relative_intensity": 27, "raman_active": true, "kinetic_energy": "O 57%, V 41%"}, {"frequency_cm-1": 417, "symmetry": "B1", "relative_intensity": null, "raman_active": true, "kinetic_energy": "O 99%"}, {"frequency_cm-1": 435, "symmetry": "E (⊥ c)", "relative_intensity": 26, "raman_active": true, "kinetic_energy": "O 85%"}, {"frequency_cm-1": 473, "symmetry": "A2", "relative_intensity": null, "raman_active": false, "kinetic_energy": "O 92%"}, {"frequency_cm-1": 483, "symmetry": "B2", "relative_intensity": null, "raman_active": true, "kinetic_energy": "O 98%"}, {"frequency_cm-1": 495, "symmetry": "A1 (∥ c)", "relative_intensity": 0, "raman_active": true, "kinetic_energy": "O 97%"}, {"frequency_cm-1": 509, "symmetry": "B1", "relative_intensity": null, "raman_active": true, "kinetic_energy": "O 60%, P 40%"}, {"frequency_cm-1": 512, "symmetry": "E (⊥ c)", "relative_intensity": 15, "raman_active": true, "kinetic_energy": "O 53%, P 42%"}, {"frequency_cm-1": 524, "symmetry": "A2", "relative_intensity": null, "raman_active": false, "kinetic_energy": "O 55%, P 44%"}, {"frequency_cm-1": 586, "symmetry": "E (⊥ c)", "relative_intensity": 2, "raman_active": true, "kinetic_energy": "O 58%, P 26%, V 16%"}, {"frequency_cm-1": 600, "symmetry": "E (⊥ c)", "relative_intensity": 0, "raman_active": true, "kinetic_energy": "O 65%, P 19%, V 15%"}, {"frequency_cm-1": 621, "symmetry": "B2", "relative_intensity": null, "raman_active": true, "kinetic_energy": "O 77%, P 23%"}, {"frequency_cm-1": 630, "symmetry": "A1 (∥ c)", "relative_intensity": 5, "raman_active": true, "kinetic_energy": "O 71%, P 27%"}, {"frequency_cm-1": 693, "symmetry": "A1 (∥ c)", "relative_intensity": 2, "raman_active": true, "kinetic_energy": "P 59%, O 41%"}, {"frequency_cm-1": 702, "symmetry": "B2", "relative_intensity": null, "raman_active": true, "kinetic_energy": "P 58%, O 42%"}, {"frequency_cm-1": 918, "symmetry": "E (⊥ c)", "relative_intensity": 66, "raman_active": true, "kinetic_energy": "O 79%, P 21%", "motion": "stretches P–O"}, {"frequency_cm-1": 1018, "symmetry": "A2", "relative_intensity": null, "raman_active": false, "kinetic_energy": "O 75%, V 24%", "motion": "stretches V–O"}, {"frequency_cm-1": 1019, "symmetry": "A1 (∥ c)", "relative_intensity": 9, "raman_active": true, "kinetic_energy": "O 75%, V 24%", "motion": "stretches V–O"}, {"frequency_cm-1": 1037, "symmetry": "B1", "relative_intensity": null, "raman_active": true, "kinetic_energy": "O 60%, P 40%", "motion": "stretches P–O"}, {"frequency_cm-1": 1047, "symmetry": "E (⊥ c)", "relative_intensity": 3, "raman_active": true, "kinetic_energy": "O 98%", "motion": "stretches P–O"}, {"frequency_cm-1": 1057, "symmetry": "E (⊥ c)", "relative_intensity": 100, "raman_active": true, "kinetic_energy": "O 60%, P 39%", "motion": "stretches P–O"}, {"frequency_cm-1": 1063, "symmetry": "B2", "relative_intensity": null, "raman_active": true, "kinetic_energy": "O 84%, P 16%", "motion": "stretches P–O"}, {"frequency_cm-1": 1084, "symmetry": "A1 (∥ c)", "relative_intensity": 1, "raman_active": true, "kinetic_energy": "O 86%", "motion": "stretches P–O"}, {"frequency_cm-1": 1189, "symmetry": "A2", "relative_intensity": null, "raman_active": false, "kinetic_energy": "O 63%, P 36%", "motion": "stretches P–O"}, {"frequency_cm-1": 1194, "symmetry": "E (⊥ c)", "relative_intensity": 2, "raman_active": true, "kinetic_energy": "O 58%, P 42%", "motion": "stretches P–O"}, {"frequency_cm-1": 1204, "symmetry": "B2", "relative_intensity": null, "raman_active": true, "kinetic_energy": "O 57%, P 43%", "motion": "stretches P–O"}, {"frequency_cm-1": 1224, "symmetry": "A1 (∥ c)", "relative_intensity": 31, "raman_active": true, "kinetic_energy": "O 57%, P 43%", "motion": "stretches P–O"}]}}, "ground_state": {"method": "r²SCAN+U", "program": "dft", "energy_above_hull_meV_per_atom": 48, "magnetic_order": "antiferromagnetic"}, "notes_on_the_results": {"notes": ["No line or strength counts as a value, since the structure is unstable.", "The Born charges, as means over directions and each element's atoms, are 1.19 for Na, 3.30 for V, 3.54 for P and −1.59 for O. A line's dipole needn't follow from the mean Born charges, since their principal values run from 2.55 to 3.67 for V, from 2.60 to 4.14 for P and from −3.53 to −0.68 for O.", "An imaginary frequency means that in r²SCAN+U the crystal would distort along that vibration. Moving the atoms along the vibration at 38i cm⁻¹ would lower the space group to P4.", "The polar mode at 19 cm⁻¹ is so soft that a small error in the forces would move it far.", "The remaining notes are on the crystal's structure and ground state.", "Another structure of this formula, one from the Materials Project in space group P2_1/c, lies 38 meV per atom below the crystal."]}, "run_times": {"this_property": ["r²SCAN+U finite-difference Γ-point phonons with their ground state (26 atoms, 54 k-points, spin-polarised): 16 min on 16 vCPUs (Intel Xeon).", "r²SCAN+U single point with Berry-phase polarisation, 28 runs (26 atoms, 96 k-points, spin-polarised): 14 to 66 s each on 16 vCPUs, summing to 20 min.", "HSE06 single point (26 atoms, 16 k-points, spin-polarised): 88 s on 16 vCPUs (AMD EPYC).", "HSE06 DFPT permittivity and Born charges with their ground state (26 atoms, 16 k-points, further k-points of its own for the field's response, spin-polarised): 7.1 min on 32 vCPUs (Intel Xeon).", "Together these used 14 vCPU-hours."]}}